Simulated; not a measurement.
{"fragment": "Si(CH3)3", "formula": "SiC3H9", "face": "Ni(111)", "about": "Part of a network of reactions for the thermal atomic layer deposition of Ni on itself. The slab was cut from the crystal at rev-vdW-DF2's lattice (a = 3.497 Å), and is 6.1 Å thick, with its lowest 50% of atoms held. It's a magnet in rev-vdW-DF2, with up to 0.7 μB on an atom, and the learned potentials that proposed its structures take no spin. In rev-vdW-DF2's tests of this slab with Cl, CO and an adatom, a finer k-mesh than the energies' moved an energy of adsorption by up to 0.01 eV (0.8%), a wider cell (where the site was the same) by 0.007 eV (0.4%), and more held layers by 0.01 eV (0.6%), where the percentages are of those energies' mean size. r²SCAN+rVV10 makes the clean slab a stronger magnet than rev-vdW-DF2 does (0.81 μB an atom against 0.65), and can stand apart on it: counted from CH₄ and H₂, it puts a C atom 0.48 eV higher, against at most 0.13 on the pure metals without spin.", "method": "Plane-wave PAW DFT. rev-vdW-DF2 made the structures and vibrations, from starts that learned potentials proposed, and r²SCAN+rVV10, optB88-vdW and RPBE are single points on those structures. optB88-vdW is close kin to rev-vdW-DF2, so their agreement shows little, and RPBE has no dispersion, so it binds large fragments too weakly. A star marks what is adsorbed. Each fragment is alone in its cell on a clean face, where a film that grows is crowded and rough. Energies are electronic, with no zero-point energy unless they say so. The slab is Ni64, with its lowest 32 atoms held, in a cell of 0.85 nm² by 22.5 Å, with a dipole correction. Its k-mesh is 2×2 shifted for structures and 3×3 shifted for energies, which are extrapolated from a Gaussian smearing of 0.2 eV. Each energy had a search for lower electronic states. rev-vdW-DF2's also tested for a magnet, and the other methods have spin only where it found one. Free molecules and solids were relaxed in rev-vdW-DF2 too, in cells and meshes of their own, and each method has one cutoff for them and the slab. Atoms count as bonded within 1.22 times the sum of their covalent radii plus 0.1 Å, and hollows of different stacking aren't told apart. Wavenumbers are with the slab held still, so by the reduced mass the stretch of a bond to one of its atoms is too low, by up to about half where that atom is much the lighter.", "search": "The learned potential PET-MAD relaxed 112 starts, which were made by docking it at random sites. It then tried 64 changes to the lowest. Another learned potential relaxed 144 more starts. DFT relaxed 5 of the proposed structures.", "known_errors": ["Against 9 binding energies of H, O and small molecules on Ru, Rh and Ir, derived from measurements, the mean absolute error was 0.33 eV (29% of the mean size) in rev-vdW-DF2, 0.49 (43%) in r²SCAN+rVV10, 0.33 (29%) in optB88-vdW and 0.29 (25%) in RPBE. In rev-vdW-DF2, all of them were too strong. RPBE's error is mostly that of NH₃ and two alkanes, which it binds too weakly or not at all. In rev-vdW-DF2, 7 differences between them of over 0.2 eV (0.61 on average) were 25% off, and 100% had the right sign. So rev-vdW-DF2 missed our pass mark (0.2 eV and 25%, with differences under 50% off and 85% right in sign). Trends between faces are barely tested. No measured case had a halogen, a precursor or a large ligand, or was on Mo or a compound.", "A random 75 early fragments were searched again, about three times as hard and from another seed. In rev-vdW-DF2 that found a state over 0.1 eV lower (3% of a mean formation energy) in 6 of them, by at most 0.8 eV. The larger ones among them had had about 50 to 65 starts on PET-MAD, where later ones have 112."], "formation_energy_eV": {"reaction": "3 CH4(g) + SiH4(g) → Si(CH3)3* + 3.5 H2(g)", "rev-vdW-DF2": -0.27, "r²SCAN+rVV10": -0.26, "optB88-vdW": -0.29, "RPBE": 1.09, "range": "1.38 eV, 289% of their mean size (0.03 eV without RPBE)", "signs": "differ, but only by RPBE's"}, "in_rev-vdW-DF2": {"bonded": "Si to 3 Ni", "bonds_to_the_slab_Å": {"Si5–Ni(s)": [2.53, 2.53, 2.54]}, "own_bonds_Å": {"C1–Si5": 1.91, "Si5–C6": 1.91, "Si5–C10": 1.91}, "bader_charge_e": 0.1, "bader_charges_e": {"C1": -0.68, "Si5": 2.06, "C6": -0.68, "C10": -0.68}, "work_function_eV": {"clean": 5.33, "with_it": 4.72}, "d_band_centre_of_the_bonded_atoms_when_clean_eV": -1.46, "moment_of_the_cell_μB": {"clean": 41.45, "with_it": 40.84}, "largest_move_of_a_slab_atom_Å": 0.06, "wavenumbers_cm-1": "44 47 52 127 128 150 154 166 170 227 228 281 581 643 643 678 680 682 810 825 825 1209 1209 1227 1373 1386 1387 1390 1390 1409 2900 2901 2903 2983 2983 2985 3013 3013 3015", "structure_Å": "C1 0.00 0.00 2.95; H2 -0.06 -1.07 2.72; H3 -0.96 0.47 2.71; H4 0.16 0.10 4.04; Si5 1.50 0.87 2.15; C6 1.49 2.60 2.95; H7 1.49 2.42 4.04; H8 2.39 3.20 2.71; H9 0.60 3.20 2.71; C10 3.00 0.01 2.95; H11 3.07 -1.06 2.71; H12 2.84 0.10 4.04; H13 3.96 0.48 2.71; Ni(s) 0.27 0.17 0.05; Ni(s) 2.72 0.17 0.05; Ni(s) 1.49 2.30 0.05"}, "run_times": ["a search for a fragment's poses with the learned potential PET-MAD (77 atoms): 452 s on 16 vCPUs (AMD EPYC).", "relaxations with a learned potential, and not DFT (77 atoms): 15 s on one shared H100.", "rev-vdW-DF2 relaxation of a slab, 6 runs (64 to 77 atoms): 78 to 2,150 s each on 16 vCPUs (AMD EPYC, Intel Xeon).", "rev-vdW-DF2 single point on a slab, with a search for lower electronic states, 3 runs (64 to 77 atoms): 139 to 168 s each on 16 vCPUs (AMD EPYC, Intel Xeon).", "r²SCAN+rVV10 single point on a slab, with a search for lower electronic states, 2 runs (64 to 77 atoms): 550 to 1,329 s each on 16 vCPUs (Intel Xeon).", "optB88-vdW single point on a slab, with a search for lower electronic states, 2 runs (64 to 77 atoms): 158 to 306 s each on 16 vCPUs (AMD EPYC).", "RPBE single point on a slab, with a search for lower electronic states, 2 runs (64 to 77 atoms): 190 to 316 s each on 16 vCPUs (AMD EPYC, Intel Xeon).", "rev-vdW-DF2 force constants of an adsorbate by finite differences in the DFT code, 3 runs (77 atoms): 532 to 1,718 s each on 16 vCPUs (AMD EPYC, Intel Xeon)."]}